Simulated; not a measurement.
{"formula": "Fe2Rh5Ge", "space_group": "Pbam", "property": "electric field gradients and quadrupole couplings", "method": {"name": "r²SCAN", "program": "dft", "known_error": "In our tests on 74 crystals, none a known magnet or with a U, 83 quadrupole couplings lay typically 10% from the measured ones, but small ones can be far off, and in four salts with nearly degenerate d orbitals Fe's Mössbauer splittings were mostly 1.6 to 3 times too large."}, "notes": ["The gradients are for atoms at rest. Vzz is the tensor's principal value of largest size. A coupling is the size of eQVzz/h, for the isotope's tabulated quadrupole moment Q (Stone, IAEA, INDC(NDS)-0833, 2021). A site's number counts its element's sites in the structure's order.", "The gradients are those of the magnetic state, whose order, uneven filling of the orbitals or slight distortion can give a site a gradient or an asymmetry that the structure's symmetry forbids. Where it makes a site's atoms differ, the largest is given. An NQR line leaves out the hyperfine field of that order, which would split it.", "The remaining notes are on the crystal's structure and ground state.", "r²SCAN can give a metal moments that are too large, or that the real one lacks, and can choose the wrong order."], "caution": "Some of these results are doubtful; see the notes after them.", "values": {"sites": {"Fe": {"Vzz_1e21_V_per_m2": -2.63, "asymmetry": 0.55}, "Rh1": {"Vzz_1e21_V_per_m2": 5.17, "asymmetry": 0.37}, "Rh2": {"Vzz_1e21_V_per_m2": -0.25, "asymmetry": 0.98}, "Rh3": {"Vzz_1e21_V_per_m2": 2.87, "asymmetry": 0.09}, "Ge": {"Vzz_1e21_V_per_m2": 5.24, "asymmetry": 0.09, "Vzz_axis": "towards a neighbouring Rh", "isotope": "73Ge", "quadrupole_coupling_size_MHz": 24.8, "highest_NQR_line_MHz": 4.13}}}, "structure": {"cell": {"a": 5.255, "b": 10.152, "c": 4.081}, "sites": [["Fe", "4g", 0.1571, 0.1375, 0], ["Rh", "2b", 0, 0, 0.5], ["Rh", "4g", 0.1735, 0.3904, 0], ["Rh", "4h", 0.1191, 0.735, 0.5], ["Ge", "2d", 0, 0.5, 0.5]], "relaxed_in": "r²SCAN", "starting_structure": "a calculated one from the Alexandria database"}, "ground_state": {"method": "r²SCAN", "program": "dft", "energy_above_hull_meV_per_atom": 0, "magnetic_order": "ferromagnetic"}, "notes_on_the_results": {"notes": ["Among the atoms of Ge, Vzz lies along 2 different directions.", "By Löwdin's projections, Ge's p orbital along the axis of Vzz holds 0.96 electrons, and the two across it 0.99 each on average. These counts move charge from anions to cations, so they compare only between sites with like neighbours, and to about 0.03 electron. In our tests an imbalance of under 0.2 electron followed the gradient poorly.", "At Fe, Rh1, Rh2 and Rh3, a coarser mesh of k-points may change the gradient by up to a quarter, or by 0.04 × 10²¹ V/m² where it is small.", "Where the asymmetry is near 1, Vzz's sign and axis say little.", "The remaining notes are on the crystal's structure and ground state.", "The ground state leaves out spin–orbit coupling, which is strong on Rh, and can change or remove the moments, and with them the order and any gap."]}, "run_times": {"this_property": ["r²SCAN single point with electric field gradients, 2 runs (16 atoms, spin-polarised): 57 s (400 k-points) and 1.9 min (864 k-points) on 16 vCPUs (AMD EPYC).", "r²SCAN single point (16 atoms, 400 k-points, spin-polarised): 78 s on 16 vCPUs (AMD EPYC).", "Together these used 66 vCPU-minutes."]}}